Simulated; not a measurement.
{"formula": "LaCoAl4", "space_group": "Pmma", "property": "Bader charges", "method": {"name": "r²SCAN, with Bader's analysis of the density", "program": "our DFT code", "known_error": "In our tests on over 100 crystals, our DFT code's and VASP's mean charges of an element differed by 0.01 e in the median, and by about 0.3 e at most, in perchlorates, where our DFT code's match a calculation with all the electrons."}, "notes": ["Sites are numbered by element in the order of the structure's list, and are given only where an element's atoms differ by 0.05 e or more.", "A Bader charge is not an oxidation state: in a salt it's usually smaller, and in an alloy it also counts how the atoms share the space.", "Our own script averages the atoms' charges, and gives any maximum of the density on a bond between two like atoms of a non-metal or metalloid to those atoms.", "Electrons between the atoms, as in an electride, count as an atom's unless the density has a maximum there."], "structure": {"cell": {"a": 7.667, "b": 4.038, "c": 7.01}, "sites": [["La", "2e", 0.25, 0, 0.3898], ["Co", "2e", 0.25, 0, 0.8208], ["Al", "2a", 0, 0, 0], ["Al", "2f", 0.25, 0.5, 0.0451], ["Al", "4j", 0.0719, 0.5, 0.7144]], "relaxed_in": "r²SCAN", "starting_structure": "a measured one from the Crystallography Open Database"}, "values": {"mean_charges_e": {"La": 1.23, "Co": -4.18, "Al": 0.74}, "charges_of_unlike_sites_e": {"Al1": 1.4, "Al2": 0.58, "Al3": 0.49}, "mean_basin_volumes_Å3": {"La": 23.0, "Co": 30.3, "Al": 13.8}}, "ground_state": {"method": "r²SCAN", "program": "our DFT code", "energy_above_hull_meV_per_atom": 0, "magnetic_order": "none"}, "run_times": {"this_property": ["Our DFT code, r²SCAN single point with Bader charges (12 atoms, 384 k-points): 35 s on 4 vCPUs (AMD EPYC)."]}}